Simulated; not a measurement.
{"formula": "AsPoBr", "space_group": "P3m1", "property": "Bader charges", "method": {"name": "r²SCAN+rVV10, with Bader's analysis of the density", "program": "our DFT code", "known_error": "In our tests on over 100 crystals, our DFT code's and VASP's mean charges of an element differed by 0.01 e in the median, and by about 0.3 e at most, in perchlorates, where our DFT code's match a calculation with all the electrons."}, "notes": ["A Bader charge is not an oxidation state: in a salt it's usually smaller, and in an alloy it also counts how the atoms share the space.", "Our own script averages the atoms' charges, and gives any maximum of the density on a bond between two like atoms of a non-metal or metalloid to those atoms.", "The values leave out spin–orbit coupling.", "The remaining notes are on the crystal's structure and ground state.", "Nearly all the compounds of Po from which the hull is built are copies of like elements' compounds, so a missing competing phase is likelier than usual.", "Without spin–orbit coupling, the gap in r²SCAN+rVV10 of a compound of Pb, Bi or Po can be far wider than the real one, as it is in PbTe and Bi₂Te₃.", "With spin–orbit coupling a gap in r²SCAN+rVV10 is usually too narrow, so it needn't be nearer the real one than the gap without."], "values": {"mean_charges_e": {"As": 0.23, "Po": 0.29, "Br": -0.52}, "mean_basin_volumes_Å3": {"As": 21.9, "Po": 33.3, "Br": 32.3}}, "structure": {"cell": {"a": 4.038, "c": 6.196}, "sites": [["As", "1a", 0, 0, 0], ["Po", "1b", "1/3", "2/3", 0.2618], ["Br", "1c", "2/3", "1/3", 0.6943]], "relaxed_in": "r²SCAN+rVV10", "starting_structure": "a guess, made by putting other elements into another crystal's structure, with its cell estimated from like compounds, by learned potentials and a fit to DFT's volumes"}, "ground_state": {"method": "r²SCAN+rVV10", "program": "our DFT code", "energy_above_hull_meV_per_atom": 4, "magnetic_order": "none"}, "run_times": {"this_property": ["Our DFT code, r²SCAN+rVV10 single point with Bader charges (3 atoms, 450 k-points): 18 s on 4 vCPUs (Intel Xeon)."]}}